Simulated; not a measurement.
{"formula": "Hf6CoGa2", "space_group": "P-62m", "property": "orbital make-up of the electronic states", "method": {"name": "r²SCAN, with Löwdin's projections of the states", "program": "our DFT code", "known_error": "In our tests on 61 crystals, our DFT code and VASP agreed within 0.05 eV on a centre and 1 point on a share nine times in ten, but another choice of orbitals often changes a share by 10 to 60% of itself, and typically moves a centre by 0.1 eV, or by 0.3 for an early metal's d and 0.7 for a metal's p."}, "notes": ["Our DFT code projects the states on free atoms' orbitals, made orthogonal by Löwdin's method, and our own script averages over energy, so counts and shares are approximate.", "The values leave out spin–orbit coupling.", "The remaining notes are on the crystal's structure and ground state.", "r²SCAN puts the magnetic metals Cr, Fe and Co too low in energy beside many of their compounds, so one that has been made can seem unstable, most of all where that element is among its competing phases."], "caution": "The crystal's structure or ground state is in some doubt; see the notes after the results.", "structure": {"cell": {"a": 7.724, "c": 3.323}, "sites": [["Hf", "3f", 0.4011, 0, 0], ["Hf", "3g", 0.7514, 0, 0.5], ["Co", "1a", 0, 0, 0], ["Ga", "2d", "1/3", "2/3", 0.5]], "relaxed_in": "r²SCAN", "starting_structure": "a calculated one from the Materials Project"}, "values": {"filled_shells": null, "shares_at_the_fermi_level_percent": null}, "ground_state": {"method": "r²SCAN", "program": "our DFT code", "energy_above_hull_meV_per_atom": 11, "magnetic_order": "ferromagnetic", "kind_of_order_is_decided_in_this_method": false}, "notes_on_the_results": {"notes": ["A run for this analysis departs from the ground state's: a moment differs by 0.19 μB. So one of the two isn't converged, or they are in different states. For that reason its figures, which follow, don't count as the crystal's values. Filled states per atom, of the shells that this analysis covers, with their centre, and in brackets their mean energies around the 10% and the 90% mark: Hf 5d, 3.0 electrons at −1.69 eV (−4.36 to −0.25); Co 3d, 7.9 electrons at −2.13 eV (−3.07 to −0.93); Ga 4s, 1.1 electrons at −6.55 eV (−8.20 to −2.85); Ga 4p, 2.5 electrons at −2.33 eV (−5.26 to −0.61). Energies are from the Fermi level, and states are counted down to −12 eV, or −17 for Hf 5d, Ga 4s and Ga 4p. A shell may have gaps between its marks, and a little weight in a distant band can pull either one far out.", "A run for this analysis departs from the ground state's: a moment differs by 0.19 μB. So one of the two isn't converged, or they are in different states. For that reason its figures, which follow, don't count as the crystal's values. States at the Fermi level, per eV and per atom of each element: Hf 5d 1.177, Co 3d 0.780, Ga 4s 0.020 and Ga 4p 0.270. So the states there are 74% Hf 5d, 8% Co 3d, 6% Ga 4p and 12% in other orbitals. All the states, of both spins, per eV and atom: 1.068 at the Fermi level. Below it they average 1.065 over 0.3 eV and 1.036 over 1.5 eV, and above it 0.772 and 0.619. Within 1.5 eV of the Fermi level, and averaged over about 0.1 eV, that density is highest (1.30) at the lower end of that range. It is lowest (0.52) at +0.65 eV.", "The remaining notes are on the crystal's structure and ground state.", "The magnetic order is undecided, since the lowest states are too close to rank with confidence. DFT often gives a metal weak moments that the real one lacks, so this one's may not be real.", "The moments vanish in a run with spin–orbit coupling, so the magnetic order that is given may exist only without it."]}, "run_times": {"this_property": ["Our DFT code, r²SCAN single point with density of states, 2 runs (9 atoms, 2,000-point k-mesh for the density of states, spin-polarised): 98 s (396 k-points) and 2.0 min (1,024 k-points) on 16 vCPUs (AMD EPYC)."]}}